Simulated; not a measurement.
{"formula": "Sr6MnN5", "space_group": "P6_3/mcm", "property": "band gap and magnetic moments under pressure", "method": {"name": "r²SCAN, from cells of slightly less and more volume with the shape and atoms relaxed, at 0 K", "program": "dft", "known_error": "In our tests of r²SCAN on nine mostly stiff crystals without moments, the gap's dE/d ln V was on average 1.0 eV from the measured one and its dE/dP 7 meV per GPa, though a soft crystal's error per GPa can be many times that, and those tests say nothing of a magnet's slopes."}, "notes": ["The remaining notes are on the crystal's structure and ground state.", "r²SCAN can choose the wrong magnetic order, or give one to a crystal that really has none."], "caution": "Some of these results are doubtful; see the notes after them.", "values": {"gap_slope_with_pressure_meV_per_GPa": 4.8, "gap_slope_with_log_volume_eV": -0.32, "least_direct_gap_slope_with_log_volume_eV": -0.38, "log_moment_slope_with_log_volume": 0.5, "hydrostatic_bulk_modulus_GPa": 68.0}, "structure": {"cell": {"a": 6.593, "c": 13.14}, "sites": [["Sr", "12k", 0.3943, 0, 0.1202], ["Mn", "2a", 0, 0, 0.25], ["N", "4d", "1/3", "2/3", 0], ["N", "6g", 0.7293, 0, 0.25]], "relaxed_in": "r²SCAN", "starting_structure": "a guess, made by putting other elements into another crystal's structure, and relaxing or resizing it with learned potentials"}, "ground_state": {"method": "r²SCAN", "program": "dft", "energy_above_hull_meV_per_atom": 11, "band_gap_eV": 1.15, "magnetic_order": "antiferromagnetic"}, "notes_on_the_results": {"notes": ["With 2% less and more volume (steps of 0.02 in ln V), and the shape and atoms relaxed, in the same magnetic order, the pressure changes by +1.42 and −1.30 GPa, which is a bulk modulus of 68.0 GPa. Each 1% of volume changes a by 0.33% and c by 0.33%.", "The r²SCAN gap changes by +6 meV when squeezed and by −7 meV when stretched, so dE/d ln V is −0.32 eV and dE/dP is 4.8 meV per GPa.", "The least direct gap changes by +7 meV when squeezed and by −8 meV when stretched, so its dE/d ln V is −0.38 eV and its dE/dP is 5.5 meV per GPa.", "The integral of the spin density's size, which is 0.23 μB per atom, changes by −0.98% when squeezed and by +1.03% when stretched, so d ln m/d ln V is 0.50.", "A slope of under 1 eV in the volume is within the method's error, so even its sign is unsure.", "The remaining notes are on the crystal's structure and ground state.", "Without a U, the gap in r²SCAN of a compound with moments on an open d shell can be several times too narrow."]}, "run_times": {"this_property": ["r²SCAN relaxation in a fixed cell, 6 runs (48 atoms, 54 k-points, spin-polarised): from 57 s (1 step) to 92 s (3 steps) on 16 vCPUs (AMD EPYC), summing to 7.7 min.", "r²SCAN single point with band energies, 3 runs (48 atoms, 54 k-points, bands at 21 k-points, spin-polarised): 65 to 84 s each on 16 vCPUs (AMD EPYC), summing to 3.8 min.", "Together these used 3.1 vCPU-hours."]}}